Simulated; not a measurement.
{"formula": "Y2Au4ZnSi3", "space_group": "P-4m2", "property": "optical response and colour of a metal", "method": {"name": "r²SCAN", "program": "dft", "known_error": "In our tests on 21 metals, its reflectance near 633 nm missed the measured one by 4 percentage points in the median, but by 19 to 28 in copper, TiN and AuAl₂, and in an earlier test by 38 in VN."}, "notes": ["The spectrum is that of independent particles, without local fields or spin–orbit coupling. The free electrons' damping isn't calculated, but taken as 0.1 eV. The transitions between bands are smeared by 0.1 eV, and their lifetimes, which would smooth peaks and dips, are left out.", "A reflectance is a flat surface's at normal incidence, and the colour is that of its mirror reflection in daylight. They and ε are means over polarisations. The film is free-standing and has that mean ε, and the sunlight is AM1.5G. The sphere is far smaller than the wavelength, and a value for a range is a mean over photon energy. The dip is the lowest clear local minimum from 390 to 750 nm, and its place is only rough.", "r²SCAN puts the filled d bands of Au too high, so any transitions from them begin too low, in a true metal by some tenths of an eV.", "The lowest plasmon is taken as the first energy at which ε₁ rises through zero with an ε₂ under 2, or under 5 if that zero is sharp. The strongest peak of energy loss can lie far higher. Over 8 eV ε₁ often grazes zero, so the plasmon can be many eV wide, and another zero could have counted. Its energy hasn't been tested against measurement."], "structure": {"cell": {"a": 4.192, "c": 10.57}, "sites": [["Y", "2g", 0, 0.5, 0.2426], ["Au", "1a", 0, 0, 0], ["Au", "1b", 0.5, 0.5, 0], ["Au", "2g", 0, 0.5, 0.6373], ["Zn", "1c", 0.5, 0.5, 0.5], ["Si", "1d", 0, 0, 0.5], ["Si", "2g", 0, 0.5, 0.8626]], "relaxed_in": "r²SCAN", "starting_structure": "a calculated one from the Alexandria database"}, "values": {"unscreened_plasma_energy_of_free_electrons_eV": 4.89, "least_unscreened_plasma_energy_over_polarisations_eV": 4.58, "polarisation_of_plasmon_and_onset": "none, as they are those of the mean ε", "lowest_plasmon_eV": 15.11, "interband_onset_eV": null, "reflectance_percent": {"450 nm": 49, "550 nm": 48, "633 nm": 43, "650 nm": 43}, "permittivity_at_633_nm": {"ε1": 4.3, "ε2": 13}, "dip_in_reflectance": {"wavelength_nm": 660, "reflectance_percent": 42}, "interband_ε2": {"0.5 eV": 74, "0.75 eV": 39, "1 eV": 22, "1.25 eV": 17, "1.5 eV": 13, "2 eV": 13, "3 eV": 13, "5 eV": 7.5}, "colour_CIELAB": {"L*": 74, "a*": -3, "b*": -2, "C*": 4}, "sunlight_absorbed_by_an_opaque_piece_percent": 43, "daylight_through_a_10_nm_film_percent": 27, "width_of_hyperbolic_range_eV": 0.0, "absorption_of_a_small_sphere_in_water_um2_per_um3": {"400 to 700 nm": 15, "700 to 1350 nm": 8.2}, "mean_interband_ε2_from_800_to_2500_nm": 29}, "ground_state": {"method": "r²SCAN", "program": "dft", "energy_above_hull_meV_per_atom": 14, "magnetic_order": "none"}, "notes_on_the_results": {"notes": ["The free electrons' plasma energy is 4.89 eV (5.0 across c and 4.6 along c). The mean ε₁ first rises through zero at 1.70 eV, but with an ε₂ of 12 that is too damped to count as a plasmon. The lowest zero that is sharp, or has little loss, is the plasmon at 15.11 eV.", "Up to 8 eV, the mean ε₂ of the transitions between bands has local peaks of 77 at 0.5 eV and 18 at 2.4 eV. It is already over 1 at 0.3 eV, the lowest energy that is looked at, so no onset is given. A clear window, in which it stays under 1 just above the plasmon, is looked for only where the plasmon lies under 5 eV.", "At 633 nm, by axis, ε is 7.0 + 12i across c and −1.1 + 14i along c. Depending on the polarisation, it reflects 40% across c and 49% along c, a contrast of 10 points by the unrounded values.", "Between 0.5 and 5 eV, a small sphere of it in water absorbs with its most prominent peak at 1.65 eV, where its cross-section for each volume is 14 μm² per μm³ and ε is −3.7 + 12i for the polarisation that absorbs most. By 5 eV that cross-section has risen further, to 66. The sphere's plasmon needs ε₁ near −3.5 and a small ε₂.", "From 2.64 eV to 3.80 eV, ε₁ is negative for one polarisation and positive for another, and that is the widest of several such stretches. But to count as hyperbolic it has to be larger in size than ε₂ in both, and no such range is 0.05 eV wide. Within that stretch it comes nearest at 3.15 eV, where ε is −1.2 + 13i across c and 1.1 + 12i along c."]}, "run_times": {"this_property": ["r²SCAN single point with independent-particle optics (10 atoms, 324 k-points, 162-point k-mesh for the optics, 128 bands, k·p interpolation between the k-points): 1.9 min on 4 vCPUs (AMD EPYC)."]}}